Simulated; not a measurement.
{"formula": "Li2UPuF8", "space_group": "I-4", "property": "band gap", "method": {"name": "HSE06, without phonons or spin–orbit coupling", "program": "dft", "known_error": "We have no test on such magnets, and in our tests on four magnetic dioxides of actinides HSE06 missed the measured gap by 0.3 eV on average."}, "notes": ["Whether the gap is direct is judged in the zone of the magnetic cell, which is twice as large as the crystal's primitive cell and folds its bands.", "Spin–orbit coupling, which is left out, splits a partly filled f shell, and may change this gap markedly.", "The remaining notes are on the crystal's structure and ground state.", "A partly filled 5f shell has several states in r²SCAN, and a calculation can end in one that is up to 0.1 eV per atom above the lowest, with another gap and another ranking of the magnetic orders.", "The ground state's moments on uranium and plutonium are the spins alone, without the orbital moments that spin–orbit coupling brings. The real moments on uranium and plutonium, and their order, may be quite different, or they may vanish.", "r²SCAN puts the filled 5f levels of plutonium too high and the empty ones too low, so the real gap may be much wider than r²SCAN's, as it was by 1.5 to 2 eV in our tests of three dioxides.", "r²SCAN+U can choose the wrong magnetic order, or give one to a crystal that really has none."], "caution": "The crystal's structure or ground state is in some doubt; see the notes after the results.", "values": {"band_gap_eV": 1.62, "gap_type": "direct", "least_direct_gap_eV": 1.62, "band_gap_with_spin_orbit_eV": null, "sizes_of_the_largest_moments_within_atomic_spheres_μB": {"Pu": 4.47, "U": 2.52}}, "structure": {"cell": {"a": 5.288, "c": 11.53}, "sites": [["Li", "2a", 0, 0, 0], ["Li", "2c", 0, 0.5, 0.25], ["U", "2b", 0, 0, 0.5], ["Pu", "2d", 0, 0.5, 0.75], ["F", "8g", 0.1575, 0.2291, 0.3305], ["F", "8g", 0.154, 0.7305, 0.9177]], "relaxed_in": "r²SCAN+U (U = 1 eV on uranium)", "starting_structure": "a calculated one from the Alexandria database"}, "ground_state": {"method": "r²SCAN+U", "program": "dft", "energy_above_hull_meV_per_atom": 47, "band_gap_eV": 0.24, "band_gap_with_spin_orbit_eV": 0.25, "magnetic_order": "antiferromagnetic"}, "notes_on_the_results": {"notes": ["HSE06 with spin–orbit coupling isn't set up here for magnets. The change that the coupling makes in r²SCAN+U would leave a gap of 1.62 eV, but what it does to this partly filled shell there needn't hold in HSE06.", "The remaining notes are on the crystal's structure and ground state.", "An order of the f orbitals shifts atoms by up to 0.03 Å, which is averaged out in the structure that is given."]}, "run_times": {"this_property": ["HSE06 single point with band energies, 3 runs (24 atoms, 24 k-points, spin-polarised): from 26 min to 31 min (both of those: bands at 4 k-points) on 16 vCPUs, summing to 84 min.", "PBEsol+U single point, 2 runs (24 atoms, 12 k-points, spin-polarised): 52 s to 4.2 min each on 4 vCPUs (Intel Xeon).", "PBEsol+U search for the lowest filling of the orbitals (24 atoms, 12 k-points, spin-polarised, light settings): 8.9 min on 4 vCPUs (Intel Xeon).", "Together these used 23 vCPU-hours."]}}